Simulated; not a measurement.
{"formula": "Fe6IrPt5", "space_group": "Immm", "property": "magnetocrystalline anisotropy and orbital moments", "method": {"name": "r²SCAN with spin–orbit coupling, in the projected form, by second variation, summed by tetrahedra, without the spins' canting", "program": "dft", "known_error": "On 20 ferromagnetic metals in our tests, given their measured structures and orders, it had the measured easy direction for 16 and the anisotropy constant within a factor of two for 10, but another order can reverse its sign. r²SCAN has no unique form for spins that can tilt. On 60 random magnets with small cells, in the DFT code but with smearing, older PAW data and coarser k-meshes, the spin–orbit part in its multicollinear form, which we trust less, differed from the projected form's by a median of 21%, and had the other sign for 6."}, "notes": ["With so heavy an element, second variation can be a third off a self-consistent result.", "The anisotropy is for 0 K, and includes the dipolar energy. We haven't tested the orbital moments against measurements.", "The remaining notes are on the crystal's structure and ground state.", "r²SCAN puts the magnetic metals Cr, Fe and Co too low in energy beside many of their compounds, so one that has been made can seem unstable, most of all where that element is among its competing phases.", "r²SCAN can give a metal moments that are too large, or that the real one lacks, and can choose the wrong order."], "values": {"anisotropy_constant_MJ_per_m3": 0.26, "anisotropy_energy_meV_per_magnetic_atom": 0.045, "easy_axis": "a", "hard_axis": "b", "direction_is_clear_of_the_k_point_error": true, "orbital_moments_μB": {"spins along a": {"Fe1": 0.064, "Fe2": 0.073}, "spins along c": {"Fe1": 0.082, "Fe2": 0.063}}}, "structure": {"cell": {"a": 3.927, "b": 7.166, "c": 11.784}, "sites": [["Fe", "4g", 0, 0.2451, 0], ["Fe", "8l", 0, 0.2524, 0.3346], ["Ir", "2b", 0, 0.5, 0.5], ["Pt", "2c", 0.5, 0.5, 0], ["Pt", "4i", 0, 0, 0.167], ["Pt", "4j", 0.5, 0, 0.3339]], "relaxed_in": "r²SCAN", "starting_structure": "a calculated one from the Alexandria database"}, "ground_state": {"method": "r²SCAN", "program": "dft", "energy_above_hull_meV_per_atom": 13, "magnetic_order": "antiferromagnetic"}, "notes_on_the_results": {"notes": ["In the calculated order, spins are opposed in all of the Fe1–Fe2 pairs at 2.77 Å and in all of the Fe2–Fe2 pairs at 2.80 Å. An element's sites are numbered as they come in the structure. The real crystal's pattern can be another.", "Spin–orbit coupling is added to the collinear state by second variation. In r²SCAN the spin moments within atomic spheres are Fe1 ±3.33, Fe2 ±3.33 μB.", "The easiest direction is a. Spins along c cost 0.045 meV per magnetic atom more, and along b, the hardest, 2.343. The barrier between the first two is K = 0.26 MJ/m³, to within about 0.10 from the k-points and how they are summed.", "In meV per magnetic atom, the energy along c less that along a is made of +0.047 from spin–orbit coupling in second variation with smearing, −0.003 from removing the smearing and +0.000 from the dipolar fields between the atoms (without a sample's shape). Half the change in each element's spin–orbit energy is Fe +0.002, Ir +0.119, Pt −0.074. That splits what two elements cause together equally between them, and would add up to the first part if second order were exact.", "Orbital moments are means over a site's atoms, projected on orthogonalised (Löwdin) atomic orbitals, in second variation, and positive where parallel to the atom's spin.", "The dipolar part is summed over the spin density of the run without spin–orbit coupling. It leaves out each atom's field on itself, taking an atom to be all the points that lie nearest to it.", "In its projected form, r²SCAN sees the spin density only along the direction that is being tested, so a tilt of the spins away from that direction has no exchange field. Symmetry lets the spins cant when they lie along some of these directions. The projected form leaves out the energy of that canting, which can exceed the whole anisotropy, and reverse its sign.", "The finest k-mesh has 8,640 points. The directions' energies are summed on it by tetrahedra, which have no smearing but converge more slowly with the k-mesh. The density, the spin and orbital moments and the elements' shares have a Gaussian smearing of 0.1 eV. The PAW data and the cutoff, of 627 eV, are the defaults of the DFT code."]}, "run_times": {"this_property": ["r²SCAN single point (12 atoms, 320 k-points, spin-polarised): 65 s on 8 vCPUs (Intel Xeon).", "NumPy and SciPy, dipolar sum over the spin density: 7 s on 8 vCPUs (Intel Xeon).", "r²SCAN single point with force-theorem magnetic anisotropy, continued from the converged state, 3 runs (12 atoms, 320 k-points, spin-polarised): from 2.6 min to 23 min (8,640-point k-mesh for the non-self-consistent bands) on 8 vCPUs (Intel Xeon), summing to 36 min.", "Together these used 4.9 vCPU-hours."]}}